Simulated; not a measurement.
{"formula": "Sc2O2Te", "space_group": "P6_3/mmc", "property": "Bader charges", "method": {"name": "r²SCAN, with Bader's analysis of the density", "program": "our DFT code", "known_error": "In our tests on over 100 crystals, our DFT code's and VASP's mean charges of an element differed by 0.01 e in the median, and by about 0.3 e at most, in perchlorates, where our DFT code's match a calculation with all the electrons."}, "notes": ["A Bader charge is not an oxidation state: in a salt it's usually smaller, and in an alloy it also counts how the atoms share the space.", "Our own script averages the atoms' charges, and gives any maximum of the density on a bond between two like atoms of a non-metal or metalloid to those atoms.", "Electrons between the atoms, as in an electride, count as an atom's unless the density has a maximum there.", "The values leave out spin–orbit coupling."], "caution": "The crystal's structure or ground state is in some doubt; see the notes after the results.", "structure": {"cell": {"a": 3.669, "c": 13.609}, "sites": [["Sc", "4f", "1/3", "2/3", 0.0944], ["O", "4f", "1/3", "2/3", 0.5599], ["Te", "2b", 0, 0, 0.25]], "relaxed_in": "r²SCAN", "starting_structure": "a calculated one from the Alexandria database"}, "values": {"mean_charges_e": {"Sc": 1.95, "O": -1.39, "Te": -1.13}, "mean_basin_volumes_Å3": {"Sc": 9.6, "O": 13.9, "Te": 32.4}}, "ground_state": {"method": "r²SCAN", "program": "our DFT code", "energy_above_hull_meV_per_atom": 102, "magnetic_order": "none"}, "notes_on_the_results": {"notes": ["The remaining notes are on the crystal's structure and ground state.", "Another structure of this formula, one built by analogy with a form of Y₂O₂Te, in space group I4/mmm, lies 55 meV per atom below the crystal.", "The ground state's bands, in r²SCAN, touch or overlap only slightly, and that functional can close a real gap.", "Spin–orbit coupling takes the ground state's density of states at the Fermi level from 0.02 to 0.04 per eV per atom."]}, "run_times": {"this_property": ["Our DFT code, r²SCAN single point with Bader charges (10 atoms, 300 k-points): 9 s on 4 vCPUs (Intel Xeon)."]}}